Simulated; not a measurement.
{"formula": "MnGa2TeS3", "space_group": "P1", "property": "band gap and magnetic moments under pressure", "method": {"name": "r²SCAN, from cells of slightly less and more volume with the shape and atoms relaxed, at 0 K", "program": "dft", "known_error": "In our tests of r²SCAN on nine mostly stiff crystals without moments, the gap's dE/d ln V was on average 1.0 eV from the measured one and its dE/dP 7 meV per GPa, though a soft crystal's error per GPa can be many times that, and those tests say nothing of a magnet's slopes."}, "notes": ["The slopes leave out spin–orbit coupling, which can change them.", "The remaining notes are on the crystal's structure and ground state.", "r²SCAN can choose the wrong magnetic order, or give one to a crystal that really has none."], "caution": "Some of these results are doubtful; see the notes after them.", "values": {"gap_slope_with_pressure_meV_per_GPa": -39.1, "gap_slope_with_log_volume_eV": 1.59, "least_direct_gap_slope_with_log_volume_eV": null, "log_moment_slope_with_log_volume": 0.06, "hydrostatic_bulk_modulus_GPa": 40.6}, "structure": {"cell": {"a": 5.557, "b": 5.757, "c": 6.502, "alpha": 113.34, "beta": 113.66, "gamma": 91.7}, "sites": [["Mn", "1a", 0, 0, 0], ["Ga", "1a", 0.2016, 0.734, 0.4651], ["Ga", "1a", 0.4599, 0.5117, 0.9772], ["Te", "1a", 0.5934, 0.1371, 0.6883], ["S", "1a", 0.1025, 0.6267, 0.7305], ["S", "1a", 0.3428, 0.4016, 0.2333], ["S", "1a", 0.8368, 0.8504, 0.23]], "relaxed_in": "r²SCAN", "starting_structure": "a calculated one from the Open Quantum Materials Database"}, "ground_state": {"method": "r²SCAN", "program": "dft", "energy_above_hull_meV_per_atom": 34, "band_gap_eV": 2.1, "band_gap_with_spin_orbit_eV": 2.06, "magnetic_order": "antiferromagnetic"}, "notes_on_the_results": {"notes": ["With 2% less and more volume (steps of 0.02 in ln V), and the shape and atoms relaxed, in the same magnetic order, the pressure changes by +0.84 and −0.78 GPa, which is a bulk modulus of 40.6 GPa. Each 1% of volume changes a by 0.40%, b by 0.34% and c by 0.21%, and the angles too.", "The r²SCAN gap changes by −33 meV when squeezed and by +30 meV when stretched, so dE/d ln V is 1.59 eV and dE/dP is −39.1 meV per GPa.", "The least direct gap changes by +16 meV when squeezed and by −29 meV when stretched. Those make no single slope. The squeezed side alone gives a dE/d ln V of −0.82 eV and the stretched side −1.46, and neither counts as a result.", "The integral of the spin density's size, which is 0.71 μB per atom, changes by −0.13% when squeezed and by +0.12% when stretched, so d ln m/d ln V is 0.06.", "The remaining notes are on the crystal's structure and ground state.", "Without a U, the gap in r²SCAN of a compound with moments on an open d shell can be several times too narrow."]}, "run_times": {"this_property": ["r²SCAN relaxation in a fixed cell, 9 runs (14 atoms, 126 k-points, spin-polarised): from 25 s (1 step) to 66 s (4 steps) on 16 vCPUs (AMD EPYC), summing to 7.8 min.", "r²SCAN single point with band energies, 3 runs (14 atoms, 126 k-points, spin-polarised): from 34 s to 36 s (both of those: bands at 62 k-points) on 16 vCPUs (AMD EPYC), summing to 1.7 min.", "Together these used 2.6 vCPU-hours."]}}